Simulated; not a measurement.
{"formula": "LaYMg2", "space_group": "P4/mmm", "property": "orbital make-up of the electronic states", "method": {"name": "r²SCAN, with Löwdin's projections of the states", "program": "our DFT code", "known_error": "In our tests on 61 crystals, our DFT code and VASP agreed within 0.05 eV on a centre and 1 point on a share nine times in ten, but another choice of orbitals often changes a share by 10 to 60% of itself, and typically moves a centre by 0.1 eV, or by 0.3 for an early metal's d and 0.7 for a metal's p."}, "notes": ["Our DFT code projects the states on free atoms' orbitals, made orthogonal by Löwdin's method, and our own script averages over energy, so counts and shares are approximate.", "A shell's centre is the mean energy of the middle 80% of its filled states, over all its element's atoms, and its marks are the means around their 10% and 90% points. Its count includes its share of the bonds, so a formally empty shell has one too.", "Energies are from the Fermi level, and states are counted down to −12 eV, or −17 for La 5d and Y 4d. A shell may have gaps between its marks, so its centre is a mean and needn't be a level. Weight in a distant band can pull a mark far out, and the centre too.", "Densities of states are of both spins, and are converged to about 5%, except beside narrow peaks and in dips. Those at the Fermi level are averaged over about 0.1 eV, so beside a steep edge they take in its tail.", "The rest of the states lies in shells that aren't named, such as most elements' outer s, or in no orbital, as between the atoms. Most metals' empty p shells aren't projected on, so their neighbours' counts and shares take in part of that weight.", "The d shells of La and Y are wide enough to take in part of the neighbours' states, so their weight in the filled states and at the Fermi level can be too high.", "The f shell of La is empty in the free atom, so its count is mixed in from other states, and its weight in the filled states and at the Fermi level depends much on the projection."], "caution": "The crystal's structure or ground state is in some doubt; see the notes after the results.", "structure": {"cell": {"a": 3.853, "c": 7.962}, "sites": [["La", "1a", 0, 0, 0], ["Y", "1b", 0, 0, 0.5], ["Mg", "2h", 0.5, 0.5, 0.2682]], "relaxed_in": "r²SCAN", "starting_structure": "a calculated one from the Alexandria database"}, "values": {"filled_shells": {"La 5d": {"electrons_per_atom": 2.8, "centre_eV": -1.08, "lower_mark_eV": -2.7, "upper_mark_eV": -0.2}, "La 4f": {"electrons_per_atom": 0.1, "centre_eV": -0.61, "lower_mark_eV": -1.7, "upper_mark_eV": -0.1}, "Y 4d": {"electrons_per_atom": 2.5, "centre_eV": -1.05, "lower_mark_eV": -2.7, "upper_mark_eV": -0.2}}, "states_at_the_fermi_level_per_eV_per_atom": 1.13, "mean_states_per_eV_per_atom_in_ranges_from_the_fermi_level": {"−1.5 to 0 eV": 0.89, "−0.3 to 0 eV": 1.09, "0 to 0.3 eV": 1.02, "0 to 1.5 eV": 0.95}, "shares_at_the_fermi_level_percent": {"La 5d": 37, "Y 4d": 32, "La 4f": 3, "the rest": 27}, "states_at_the_fermi_level_per_eV_per_atom_of_its_element": {"La 5d": 1.7, "La 4f": 0.15, "Y 4d": 1.47}}, "ground_state": {"method": "r²SCAN", "program": "our DFT code", "energy_above_hull_meV_per_atom": 11, "magnetic_order": "ferrimagnetic", "kind_of_order_is_decided_in_this_method": false}, "notes_on_the_results": {"notes": ["Within 1.5 eV of the Fermi level the density of states, per eV and atom and averaged over about 0.1 eV, is highest (1.54) at the upper end of that range. Within 1.5 eV of the Fermi level it is lowest (0.34) at +0.65 eV.", "The remaining notes are on the crystal's structure and ground state.", "Another structure of this formula, one from the Materials Project in space group Fm-3m, lies 8 meV per atom below the crystal.", "The magnetic order is undecided, since the lowest states are too close to rank with confidence. DFT often gives a metal weak moments that the real one lacks, so this one's may not be real."]}, "run_times": {"this_property": ["Our DFT code, r²SCAN single point with density of states (4 atoms, 405 k-points, 2,601-point k-mesh for the density of states, spin-polarised): 13 s on 16 vCPUs (AMD EPYC)."]}}